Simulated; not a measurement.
{"formula": "LuVO4", "space_group": "I4_1/a", "property": "lattice thermal conductivity", "of": {"temperature_K": 600}, "method": {"name": "the phonons' Boltzmann equation with three-phonon, four-phonon and isotope scattering, and wave-like tunnelling between branches, on forces from r²SCAN", "program": "The DFT code, phono3py 4.13 and FourPhonon 1.3, with our own scripts for the force constants", "known_error": "In our test of r²SCAN near 300 K on 44 crystals that are bonded in three dimensions, it lay typically 13% above single crystals' measured values and 50% above polycrystals', and one in ten was off by a factor of 2."}, "notes": ["The crystal is taken as perfectly ordered, and any mixing of its elements on one kind of site, as in a solid solution, would usually lower the conductivity, and greatly if their masses differ widely.", "The conductivity is a mean over directions, for the perfect lattice as it is at 0 K, whether or not that survives to this temperature.", "The force constants were fitted to the forces in 118 randomly displaced supercells, with Born charges found by perturbation theory with r²SCAN.", "The strongest bonds set the cubic forces' share, which says little of a loosely held atom.", "The carriers' medians are weighted by the heat that each mode carries, and that of the free path needn't be the product of the other two. These medians follow whichever modes still carry the heat, so more scattering can raise them.", "Branches are counted from the lowest at each wavevector.", "The phonons' mesh has 810 wavevectors, and a listed mode's share of the heat is that of all its equivalent wavevectors together. The modes nearest Γ also stand for the longer waves that the mesh misses, so their shares, and those of the lowest frequencies, depend on the mesh.", "Tunnelling between branches is in the conductivity, and is left out of the shares of the heat and of the medians. Tunnelling isn't calculated again for any figure in grains, with one isotope or without four-phonon scattering.", "The grains' walls are taken to scatter every phonon.", "Wavevectors q are in the reciprocal axes of the conventional cell.", "The remaining notes are on the crystal's structure and ground state.", "A real form can lie above another if it is made at high pressure or temperature. DFT can also misrank two forms, as r²SCAN puts rutile above anatase, and hcp Co above bcc.", "In our tests on thirteen oxides of pentavalent V, the gap in r²SCAN was from 13% narrower than the measured one to 30% wider, and more often wider."], "structure": {"origin_choice": 2, "cell": {"a": 4.97, "c": 10.992}, "sites": [["Lu", "4a", 0, 0.25, 0.125], ["V", "4b", 0, 0.25, 0.625], ["O", "16f", 0.1502, 0.006, 0.2938]], "relaxed_in": "r²SCAN", "starting_structure": "a calculated one from the Materials Project"}, "values": {"conductivity_W_per_m_K": 3.4, "conductivity_by_axis_W_per_m_K": {"a": 3.6, "b": 3.6, "c": 3.0}, "isotopically_pure_conductivity_W_per_m_K": 3.4, "conductivity_in_100_nm_grains_W_per_m_K": 2.8, "lattice_thermal_diffusivity_mm2_per_s": 1.0, "isochoric_heat_capacity_MJ_per_m3_K": 3.34, "heat_carriers": {"median_free_path_nm": 15, "median_speed_km_per_s": 2.9, "median_lifetime_ps": 3.8, "percent_of_heat_capacity_that_carries_half_the_heat": 0.83}, "frequency_below_which_heat_is_carried_cm-1": {"50%": 64, "90%": 312}, "percent_of_heat_by_frequency_cm-1": {"0 to 50": 36, "50 to 100": 33, "100 to 150": 8, "150 to 200": 4, "200 to 250": 4, "250 to 300": 4, "300 to 350": 2, "350 to 400": 2, "400 to 450": 2, "450 to 500": 1, "over 500": 4}, "percent_of_heat_by_branch": {"1": 24, "2": 26, "3": 22, "4": 2, "5": 2, "6": 2, "7 to 36": 22}, "modes_that_carry_the_most_heat": [{"branch": 3, "at": "q = (1/9, 0, 0)", "equivalent_wavevectors": 4, "frequency_cm-1": 47, "speed_km_per_s": 6.2, "lifetime_ps": 14, "percent_of_heat": 5.9}, {"branch": 2, "at": "q = (1/9, 0, 0)", "equivalent_wavevectors": 4, "frequency_cm-1": 23, "speed_km_per_s": 3.9, "lifetime_ps": 26, "percent_of_heat": 4.2}, {"branch": 3, "at": "q = (1/9, 0, 1/5)", "equivalent_wavevectors": 8, "frequency_cm-1": 56, "speed_km_per_s": 5.6, "lifetime_ps": 6.0, "percent_of_heat": 3.2}, {"branch": 1, "at": "q = (1/9, 0, 1/5)", "equivalent_wavevectors": 8, "frequency_cm-1": 28, "speed_km_per_s": 3.0, "lifetime_ps": 19, "percent_of_heat": 3.0}, {"branch": 2, "at": "q = (1/9, 0, 1/5)", "equivalent_wavevectors": 8, "frequency_cm-1": 32, "speed_km_per_s": 3.3, "lifetime_ps": 15, "percent_of_heat": 2.8}, {"branch": 2, "at": "q = (1/9, 1/9, 0)", "equivalent_wavevectors": 4, "frequency_cm-1": 33, "speed_km_per_s": 3.8, "lifetime_ps": 22, "percent_of_heat": 2.7}, {"branch": 3, "at": "q = (0, 0, 1/5)", "equivalent_wavevectors": 2, "frequency_cm-1": 35, "speed_km_per_s": 5.6, "lifetime_ps": 20, "percent_of_heat": 2.5}, {"branch": 1, "at": "q = (1/9, 0, 0)", "equivalent_wavevectors": 4, "frequency_cm-1": 22, "speed_km_per_s": 2.9, "lifetime_ps": 20, "percent_of_heat": 1.8}], "heat_capacity_weighted_anharmonic_linewidth_percent_of_frequency": 3.8, "cubic_forces_at_classical_thermal_displacements_percent_of_harmonic": 20, "four_phonon_percent_of_heat_carrying_phonons_scattering": 6, "tunnelling_percent_of_conductivity": 17}, "ground_state": {"method": "r²SCAN", "program": "dft", "energy_above_hull_meV_per_atom": 21, "magnetic_order": "none"}, "notes_on_the_results": {"notes": ["The conductivity would be 6% higher without four-phonon scattering, and unchanged in the relaxation-time approximation.", "Our own correction for the longest sound waves, which phono3py's mesh samples poorly, gives 11% of the conductivity.", "A separate calculation of its harmonic spectrum, by frozen waves, found no imaginary mode at its own wavevectors.", "The remaining notes are on the crystal's structure and ground state.", "The crystal lies 21 meV per atom above another structure of this formula, a measured one (COD 9013518) in space group I4_1/amd."]}, "run_times": {"this_property": ["Drawing of randomly displaced supercells: 1 s on 4 vCPUs (AMD EPYC).", "r²SCAN single point, 21 runs (60 atoms): from 8 s to 32 s (both of those: 2×2×2 k-mesh) on 16 vCPUs, summing to 5.8 min.", "r²SCAN single point, 101 runs: from 10 s (48 atoms, 4 k-points) to 1.8 min (60 atoms, 6 k-points) on 4 vCPUs, summing to 48 min.", "r²SCAN DFPT permittivity and Born charges with their ground state (12 atoms, 128 k-points, 128-point k-mesh for the density and further k-points of its own for the field's response): 4 s on 16 vCPUs (AMD EPYC).", "phono3py and FourPhonon, phonon Boltzmann transport with three-phonon scattering and randomly sampled four-phonon processes, after a fit of force constants to given forces (12 atoms, 810 three-phonon q-points): 3.2 min on 16 vCPUs (Intel Xeon).", "Together these used 5.6 vCPU-hours."]}}